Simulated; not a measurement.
{"formula": "Zr5Si2Te2", "space_group": "Cmce", "property": "plasma frequency and Fermi velocity", "method": {"name": "r²SCAN", "program": "The DFT code and BoltzTraP2 26.3.1", "known_error": "In our tests on 28 metals, its plasma frequencies missed the measured ones by 13% in the median and were mostly too high, most of all in the magnets Fe and FeSn, at 1.7 and 2.6 times the measured."}, "notes": ["BoltzTraP2 interpolated the bands from 1679 irreducible k-points. The sums over the Fermi surface are at 300 K, without spin–orbit coupling. The plasma frequency is Drude's, unscreened. All electrons are taken to have one mean free path λ, which isn't calculated. Correlations that make electrons heavier are left out."], "structure": {"cell": {"a": 14.67, "b": 7.191, "c": 7.164}, "sites": [["Zr", "4a", 0, 0, 0], ["Zr", "16g", 0.1198, 0.1689, 0.3284], ["Si", "8f", 0, 0.1236, 0.6228], ["Te", "8d", 0.2067, 0, 0]], "relaxed_in": "r²SCAN", "starting_structure": "a calculated one from the Alexandria database"}, "values": {"plasma_frequency_eV": 1.39, "rms_fermi_velocity_1e5_m_per_s": 2.43, "resistivity_times_mean_free_path_1e-16_ohm_m2": 68.3, "lowest_plasma_frequency_eV": 1.22, "highest_plasma_frequency_eV": 1.64, "resistivity_times_mean_free_path_along_best_axis_1e-16_ohm_m2": 52.6, "resistivity_times_mean_free_path_along_worst_axis_1e-16_ohm_m2": 84.7}, "ground_state": {"method": "r²SCAN", "program": "dft", "energy_above_hull_meV_per_atom": 0, "magnetic_order": "none"}, "notes_on_the_results": {"notes": ["The plasma frequency is 1.64 eV along c, 1.27 along b and 1.22 along a, with a root mean square of 1.39. On their own k-mesh, these sums have 0.26 states per eV and atom at the Fermi level.", "The resistivity times λ is 52.6 × 10⁻¹⁶ Ω m² along c, 76.3 along b and 84.7 along a, with a harmonic mean of 68.3."]}, "run_times": {"this_property": ["r²SCAN single point with band energies, 10 runs (18 atoms, 128 k-points): from 16 s (bands at 42 k-points) to 86 s (bands at 840 k-points) on 16 vCPUs (AMD EPYC), summing to 7.5 min.", "BoltzTraP2, band interpolation and Boltzmann transport, 5 runs (18 atoms, 12 bands): from 2 s (42 irreducible k-points) to 18 s (1,679 irreducible k-points) on 4 vCPUs (AMD EPYC), summing to 30 s.", "Together these used 2.0 vCPU-hours."]}}